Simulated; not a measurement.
{"formula": "CaNi2P2", "space_group": "P4/nmm", "property": "Bader charges", "method": {"name": "r²SCAN, with Bader's analysis of the density", "program": "our DFT code", "known_error": "In our tests on over 100 crystals, our DFT code's and VASP's mean charges of an element differed by 0.01 e in the median, and by about 0.3 e at most, in perchlorates, where our DFT code's match a calculation with all the electrons."}, "notes": ["Sites are numbered by element in the order of the structure's list, and are given only where an element's atoms differ by 0.05 e or more.", "A Bader charge is not an oxidation state: in a salt it's usually smaller, and in an alloy it also counts how the atoms share the space.", "Our own script averages the atoms' charges, and gives any maximum of the density on a bond between two like atoms of a non-metal or metalloid to those atoms.", "Electrons between the atoms, as in an electride, count as an atom's unless the density has a maximum there."], "caution": "The crystal's structure or ground state is in some doubt; see the notes after the results.", "values": {"mean_charges_e": {"Ca": 1.39, "Ni": -0.03, "P": -0.67}, "charges_of_unlike_sites_e": {"Ni1": 0.04, "Ni2": -0.1, "P1": -0.47, "P2": -0.86}, "mean_basin_volumes_Å3": {"Ca": 12.0, "Ni": 12.4, "P": 17.4}}, "structure": {"origin_choice": 2, "cell": {"a": 3.945, "c": 9.204}, "sites": [["Ca", "2c", 0.25, 0.25, 0.2521], ["Ni", "2a", 0.75, 0.25, 0], ["Ni", "2c", 0.25, 0.25, 0.618], ["P", "2b", 0.75, 0.25, 0.5], ["P", "2c", 0.25, 0.25, 0.8686]], "relaxed_in": "r²SCAN", "starting_structure": "a calculated one from the Alexandria database"}, "ground_state": {"method": "r²SCAN", "program": "our DFT code", "energy_above_hull_meV_per_atom": 53, "magnetic_order": "none"}, "notes_on_the_results": {"notes": ["The remaining notes are on the crystal's structure and ground state.", "The crystal lies 53 meV per atom above another structure of this formula, one from the Materials Project in space group I4/mmm."]}, "run_times": {"this_property": ["Our DFT code, r²SCAN single point with Bader charges (10 atoms, 600 k-points): 20 s on 4 vCPUs (AMD EPYC)."]}}